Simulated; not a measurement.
{"formula": "Ra2MnTaO6", "space_group": "I4/mmm", "property": "relaxed structure and formation energy", "method": {"name": "r²SCAN+U (U = 1.7 eV on Mn)", "program": "dft", "known_error": "On oxides and halides with a U in our tests, it missed measured formation enthalpies by 0.03 eV per atom and volumes by 1% on average."}, "notes": ["DFT took every step of the relaxation. No distortion of lower symmetry was looked for, except any that an order of spins or orbitals brings, so the crystal may be unstable against one.", "The values with spin–orbit coupling rest on a further run, with no atom moved and the spins started along c. All the others leave it out.", "The hull is built from a list of measured and predicted phases of these elements, in the same method. Most of those were relaxed by a learned potential and then loosely by DFT, which in a few left the potential's cell as it was.", "The energies of the metals with a U, and of O₂, F₂ and Cl₂, each have a shift that is fitted to measured formation enthalpies.", "A label such as O1 counts that element's sites, in the structure's order.", "The formation energy is relative to bcc Ra, Mn's fitted energy, bcc Ta and O₂'s fitted energy.", "Nearly all the compounds of Ra from which the hull is built are copies of like elements' compounds, so a missing competing phase is likelier than usual.", "Radium has no stable isotope, so this crystal is radioactive.", "Its gap is called direct or indirect in the zone of the magnetic cell, which is twice as large as the crystal's primitive cell and folds its bands.", "In our tests on oxides, the gap in r²SCAN with a U missed measured ones by 0.5 eV on average, and was about as often too wide as too narrow.", "r²SCAN+U can choose the wrong magnetic order, or give one to a crystal that really has none."], "caution": "Some of these results are doubtful; see the notes after them.", "values": {"formation_energy_eV_per_atom": -2.97, "energy_above_hull_meV_per_atom": 29, "band_gap_eV": 1.28, "gap_is_direct": false, "least_direct_gap_eV": 1.56, "density_g_per_cm3": 9.2, "volume_Å3_per_atom": 14.15, "magnetic_order": "antiferromagnetic", "kind_of_order_is_decided_in_this_method": true, "net_moment_μB_per_formula_unit": 0.0, "formation_energy_with_spin_orbit_eV_per_atom": -2.967, "band_gap_with_spin_orbit_eV": 1.28, "dimensions_of_bonding": 3, "is_polar": false, "nearest_neighbours_Å": {"Mn–O": 1.96, "Ta–O": 1.97, "Ra–O": 2.83}, "neighbours": {"Ra": "12 O (4 at 2.83 and 8 at 2.99 Å) [RaO₁₂ cuboctahedron]", "Mn": "6 O (4 at 1.96 and 2 at 2.49 Å) [MnO₆ octahedron, uneven bonds]", "Ta": "6 O (2 at 1.97 and 4 at 2.03 Å) [TaO₆ octahedron]", "O1": "1 Ta at 1.97 Å, 1 Mn at 2.49 Å (Ta–O–Mn 180°) and 4 Ra at 2.83 Å", "O2": "1 Mn at 1.96 Å, 1 Ta at 2.03 Å (Mn–O–Ta 180°) and 4 Ra at 2.99 Å"}, "shortest_distances_of_other_pairs_Å": {"Ra–Mn": 3.59, "Ra–Ta": 3.59, "Ra–Ra": 3.98, "Mn–Ta": 3.98}, "lowest_mixture_of_other_formulas": [{"formula": "Ra3MnTa2O9", "space_group": "P-3m1", "share_of_atoms": 0.75, "formation_energy_eV_per_atom": -3.17, "structure_is_by_analogy": true}, {"formula": "RaMnO3", "space_group": "P6_3/mmc", "share_of_atoms": 0.25, "formation_energy_eV_per_atom": -2.487, "structure_is_by_analogy": true}], "energy_above_that_mixture_meV_per_atom": 29}, "structure": {"cell": {"a": 5.634, "c": 8.916}, "sites": [["Ra", "4d", 0, 0.5, 0.25], ["Mn", "2a", 0, 0, 0], ["Ta", "2b", 0, 0, 0.5], ["O", "4e", 0, 0, 0.2792], ["O", "8h", 0.2456, 0.2456, 0]], "relaxed_in": "r²SCAN+U (U = 1.7 eV on Mn)", "before_relaxation": {"source": "a guess, made by putting other elements into another crystal's structure, with its cell estimated from like compounds, by learned potentials and a fit to DFT's volumes", "space_group": "I4/mmm", "cell": {"a": 5.768, "c": 8.538}, "sites": [["Ra", "4d", 0, 0.5, 0.25], ["Mn", "2a", 0, 0, 0], ["Ta", "2b", 0, 0, 0.5], ["O", "4e", 0, 0, 0.2712], ["O", "8h", 0.2454, 0.2454, 0]]}}, "notes_on_the_results": {"notes": ["Through its 12 O, Ra shares faces with 6 Ra, 4 Mn and 4 Ta, and corners with 12 Ra. Through its 6 O, Mn shares faces with 8 Ra, and corners with 6 Ta. Through its 6 O, Ta shares faces with 8 Ra, and corners with 6 Mn.", "Another structure of this formula, one built by analogy with a form of Ba₂MnTaO₆, in space group C2/c, lies 8 meV per atom above the crystal.", "The relaxed crystal is itself among the listed phases, one built by analogy with a form of Ba₂MnTaO₆.", "In rougher runs, whose k-points may differ, another magnetic order lies only 0.4 meV per Mn above the one that is given, and has a gap in r²SCAN+U that is about 0.7 eV wider.", "Occupations of the d shells' natural orbitals, out of 1 for each spin, with U = 1.7 eV on Mn: Mn, majority 1.00 × 2, 0.99, 0.98, 0.45 and minority 0.24, 0.11, 0.10, 0.08 × 2.", "The electrons with a U may settle in several states, and this is the lowest that a search found in this cell."]}, "run_times": {"relaxation_and_ground_state": ["r²SCAN+U single point, 11 runs (spin-polarised): from 20 s (10 atoms, 4×4×4 k-mesh, light settings) to 69 s (10 atoms, 432 k-points) on 4 vCPUs (Intel Xeon), summing to 8.0 min.", "r²SCAN+U single point (20 atoms, 216 k-points, spin-polarised): 19 s on 16 vCPUs (AMD EPYC).", "r²SCAN+U search for the lowest filling of the orbitals, 2 runs (spin-polarised, light settings): 14 s (10 atoms, 16 k-points) and 23 s (20 atoms, 8 k-points) on 4 vCPUs (Intel Xeon).", "r²SCAN+U relaxation (10 atoms, 5×5×5 k-mesh, spin-polarised, 9 steps): 2.9 min on 4 vCPUs (Intel Xeon).", "r²SCAN+U single point with band energies, 2 runs (20 atoms, 216 k-points, spin-polarised): 49 s (bands at 28 k-points) and 80 s (bands at 54 k-points) on 16 vCPUs (Intel Xeon).", "r²SCAN+U single point with band energies (20 atoms, 32 k-points, bands at 10 k-points, spin-polarised): 74 s on 4 vCPUs (Intel Xeon).", "r²SCAN+U+SOC single point with band energies (20 atoms, 32 k-points, bands at 10 k-points): 2.7 min on 16 vCPUs (Intel Xeon).", "Together these used 2.2 vCPU-hours."]}}